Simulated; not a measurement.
{"formula": "Ca3Ni2Zn2Sb4", "space_group": "P-3m1", "property": "Mössbauer parameters", "of": {"nucleus": "121Sb"}, "method": {"name": "r²SCAN", "program": "dft", "known_error": "In our tests its isomer shifts missed 16 measured ones by 0.5 mm/s on average, and its quadrupole couplings missed 83 measured ones of various elements, three of them Sb's, by 10% in the median."}, "notes": ["The parameters are for atoms at rest. Velocities are for the γ ray of 37.13 keV. The coupling is eQVzz, for the ground level's tabulated quadrupole moment Q of −543 mb (Stone, IAEA, INDC(NDS)-0833, 2021). A site's number counts its element's sites in the structure's order.", "The hyperfine field rests on the calculated magnetic order, leaves out its orbital and dipolar parts, and isn't given as a value. At Sb in Pd₂MnSb it was 15% too large (Phys. Rev. C 13, OSTI 7362589).", "The isomer shift is against InSb, from the density at the nucleus by a straight line that is fitted to the measured shifts of 16 sites. In our tests that line put InSb itself at +0.47 mm/s, and not at zero. How well it ranks similar crystals hasn't been tested.", "Spin–orbit coupling is left out, which can move the gradients at and beside Sb. In our tests it moved some heavy elements' by next to nothing, and Bi's in Bi₂Se₃ by over half.", "The gradients are those of the magnetic state, whose order, uneven filling of the orbitals or slight distortion can give a site a gradient or an asymmetry that the structure's symmetry forbids."], "caution": "Some of these results are doubtful; see the notes after them.", "values": {"sites": {"Sb1": {"isomer_shift_mm_per_s": 1.21, "quadrupole_coupling_mm_per_s": null, "contact_hyperfine_field_T": null}, "Sb2": {"isomer_shift_mm_per_s": 1.98, "quadrupole_coupling_mm_per_s": 0.17, "Vzz_1e21_V_per_m2": -0.4, "asymmetry": 0, "Vzz_axis": "along c", "contact_hyperfine_field_T": null}}, "mean_isomer_shift_mm_per_s": 1.59}, "structure": {"cell": {"a": 4.338, "c": 16.095}, "sites": [["Ca", "1a", 0, 0, 0], ["Ca", "2c", 0, 0, 0.2612], ["Ni", "2d", "1/3", "2/3", 0.1327], ["Zn", "2d", "1/3", "2/3", 0.5585], ["Sb", "2d", "1/3", "2/3", 0.3863], ["Sb", "2d", "1/3", "2/3", 0.8683]], "relaxed_in": "r²SCAN", "starting_structure": "a calculated one from the Alexandria database"}, "ground_state": {"method": "r²SCAN", "program": "dft", "energy_above_hull_meV_per_atom": 98, "magnetic_order": "ferromagnetic", "kind_of_order_is_decided_in_this_method": false}, "notes_on_the_results": {"notes": ["At Sb1 the calculation gives a quadrupole coupling eQVzz of +0.02 mm/s, from Vzz = −0.052 along c (towards a neighbouring Zn) and η = 0 (a coarser mesh of k-points changes it by 0.03 mm/s), with Vzz in 10²¹ V/m². The mesh changes the quadrupole coupling by more than its size, so it isn't given as a value.", "At Sb1 the calculation gives a contact hyperfine field of −0.5 T, counted as positive along the crystal's net spin moment.", "At Sb2, a coarser mesh of k-points changes the quadrupole coupling by 0.02 mm/s.", "At Sb2 the calculation gives a contact hyperfine field of +4.2 T, counted as positive along the crystal's net spin moment.", "By Löwdin's projections, Sb1's valence shell holds 1.71 s and 4.49 p electrons, of which the p orbital along the axis of Vzz holds 1.51 electrons, and the two across it 1.49 each on average; Sb2's valence shell holds 1.57 s and 4.08 p electrons, of which the p orbital along the axis of Vzz holds 1.44 electrons, and the two across it 1.32 each on average. These counts move charge from anions to cations, so they compare only between sites with like neighbours, and to about 0.03 electron. In our tests an imbalance of under 0.2 electron followed the gradient poorly. In a few test crystals an s electron was worth about −19 mm/s of shift, and a p electron +1.", "The remaining notes are on the crystal's structure and ground state.", "The magnetic order is undecided, since the lowest states are too close to rank with confidence. DFT often gives a metal weak moments that the real one lacks, so this one's may not be real."]}, "run_times": {"this_property": ["r²SCAN single point with electric field gradients, 2 runs (11 atoms, spin-polarised): 16 s (441 k-points) and 37 s (900 k-points) on 16 vCPUs (AMD EPYC).", "r²SCAN single point (11 atoms, 450 k-points, spin-polarised): 73 s on 16 vCPUs (Intel Xeon).", "Together these used 34 vCPU-minutes."]}}